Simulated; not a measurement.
{"formula": "Mg4CuGa5", "space_group": "I4", "property": "optical response and colour of a metal", "method": {"name": "r²SCAN", "program": "dft", "known_error": "In our tests on 21 metals, its reflectance near 633 nm missed the measured one by 4 percentage points in the median, but by 19 to 28 in copper, TiN and AuAl₂, and in an earlier test by 38 in VN."}, "notes": ["The spectrum is that of independent particles, without local fields or spin–orbit coupling. The free electrons' damping isn't calculated, but taken as 0.1 eV. The transitions between bands are smeared by 0.1 eV, and their lifetimes, which would smooth peaks and dips, are left out.", "A reflectance is a flat surface's at normal incidence, and the colour is that of its mirror reflection in daylight. They and ε are means over polarisations. The film is free-standing and has that mean ε, and the sunlight is AM1.5G. The sphere is far smaller than the wavelength, and a value for a range is a mean over photon energy.", "The lowest plasmon is taken as the first energy at which ε₁ rises through zero with an ε₂ under 2, or under 5 if that zero is sharp. The strongest peak of energy loss can lie far higher. Over 8 eV ε₁ often grazes zero, so the plasmon can be many eV wide, and another zero could have counted. Its energy hasn't been tested against measurement."], "values": {"unscreened_plasma_energy_of_free_electrons_eV": 4.21, "least_unscreened_plasma_energy_over_polarisations_eV": 4.13, "polarisation_of_plasmon_and_onset": "none, as they are those of the mean ε", "lowest_plasmon_eV": 13.17, "interband_onset_eV": null, "reflectance_percent": {"450 nm": 71, "550 nm": 67, "633 nm": 67, "650 nm": 67}, "permittivity_at_633_nm": {"ε1": -7.5, "ε2": 40}, "interband_ε2": {"0.5 eV": 60, "0.75 eV": 55, "1 eV": 38, "1.25 eV": 38, "1.5 eV": 42, "2 eV": 39, "3 eV": 16, "5 eV": 3.7}, "plasmonic_quality_−ε1/ε2_at_633_nm": 0.19, "colour_CIELAB": {"L*": 86, "a*": 1, "b*": -3, "C*": 3}, "sunlight_absorbed_by_an_opaque_piece_percent": 33, "daylight_through_a_10_nm_film_percent": 11, "width_of_hyperbolic_range_eV": 0.0, "absorption_of_a_small_sphere_in_water_um2_per_um3": {"400 to 700 nm": 8.4, "700 to 1350 nm": 3.2}, "mean_interband_ε2_from_800_to_2500_nm": 45}, "structure": {"cell": {"a": 8.018, "c": 5.96}, "sites": [["Mg", "8c", 0.0485, 0.3083, 0], ["Cu", "2a", 0, 0, 0.1846], ["Ga", "2a", 0, 0, 0.7865], ["Ga", "8c", 0.0686, 0.2223, 0.4764]], "relaxed_in": "r²SCAN", "starting_structure": "a calculated one from the Alexandria database"}, "ground_state": {"method": "r²SCAN", "program": "dft", "energy_above_hull_meV_per_atom": 100, "magnetic_order": "none"}, "notes_on_the_results": {"notes": ["The free electrons' plasma energy is 4.21 eV (4.3 across c and 4.1 along c). The mean ε₁ first rises through zero at 1.01 eV, but with an ε₂ of 40 that is too damped to count as a plasmon. The lowest zero that is sharp, or has little loss, is the plasmon at 13.17 eV.", "Up to 8 eV, the mean ε₂ of the transitions between bands has local peaks of 60 at 0.5 eV and 46 at 1.7 eV. It is already over 1 at 0.3 eV, the lowest energy that is looked at, so no onset is given. A clear window, in which it stays under 1 just above the plasmon, is looked for only where the plasmon lies under 5 eV.", "At 633 nm, depending on the polarisation, it reflects 68% across c and 66% along c, a contrast of 2 points.", "The absorption of a small sphere of it in water has no strong, clear peak between 0.5 and 5 eV, but rises to 95 μm² per μm³ by 5 eV. The sphere's plasmon needs ε₁ near −3.5 and a small ε₂.", "From 0.52 eV to 0.79 eV, ε₁ is negative for one polarisation and positive for another, and that is the widest of several such stretches. But to count as hyperbolic it has to be larger in size than ε₂ in both, and no such range is 0.05 eV wide. Within that stretch it comes nearest at 0.64 eV, where ε is −15 + 63i across c and 17 + 68i along c."]}, "run_times": {"this_property": ["r²SCAN single point with independent-particle optics (10 atoms, 320 k-points, 80-point k-mesh for the optics, 120 bands, k·p interpolation between the k-points): 64 s on 4 vCPUs (Intel Xeon)."]}}